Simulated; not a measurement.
{"formula": "La2W2O9", "space_group": "P-1", "property": "point defect", "of": {"defect": "interstitial H"}, "method": {"name": "HSE06 supercell at one k-point, with the atoms held where r²SCAN left them after a search in PBEsol, and corrected for its size", "program": "VASP 6.6.1, with our DFT code for the band gap and the permittivities, and pydefect 0.10.1 for the correction", "known_error": "This sort of defect wasn't checked systematically, but donors' levels deeper than 0.1 eV were 0.3 eV from measured ones on average, and anion vacancies' 0.5 eV."}, "notes": ["Charges from +1 to −1 were calculated, in a supercell of 78 atoms whose images lie 9.7 Å apart. There, at one mean-value k-point, away from Γ, VASP relaxed eleven defect structures with PBEsol, and then, with r²SCAN, the best at each charge that the defect held. A relaxation stops, often at its first step in the second functional, once it is predicted to gain under 4 meV more in the first or 8 meV in the second, and that gain is counted. One that runs out of steps may have up to 50 meV left. The size correction (after Kumagai and Oba) uses a static permittivity of 15 to 39 by axis.", "Only its likeliest places were calculated, so a lower one may have been missed. Only the nearest neighbours are listed, so longer bonds may be left out.", "The remaining notes are on the crystal's structure and ground state.", "In a wide-gap oxide of Ti, V, Nb, Ta, Mo or W, the gap in r²SCAN is typically 0 to 15% below the measured edge of absorption, by our tests."], "caution": "Some of these results are doubtful; see the notes after them.", "values": {"host_band_gap_eV": 4.49, "stable_charges": [1, 0, -1], "transition_levels": [{"charges": "+1/0", "above_valence_band_eV": 3.94, "below_conduction_band_eV": 0.55}, {"charges": "0/-1", "above_valence_band_eV": 4.06, "below_conduction_band_eV": 0.43}]}, "structure": {"cell": {"a": 7.048, "b": 7.292, "c": 7.304, "alpha": 70.42, "beta": 83.41, "gamma": 84.98}, "sites": [["La", "2i", 0.124, 0.4123, 0.2708], ["La", "2i", 0.3427, 0.8486, 0.742], ["W", "2i", 0.2219, 0.9385, 0.2711], ["W", "2i", 0.3435, 0.3543, 0.7971], ["O", "2i", 0.0091, 0.0955, 0.2288], ["O", "2i", 0.1581, 0.7459, 0.4909], ["O", "2i", 0.1545, 0.354, 0.65], ["O", "2i", 0.1818, 0.5282, 0.9038], ["O", "2i", 0.2275, 0.8181, 0.0887], ["O", "2i", 0.3127, 0.0899, 0.4166], ["O", "2i", 0.3564, 0.1973, 0.0544], ["O", "2i", 0.4786, 0.4649, 0.292], ["O", "2i", 0.4873, 0.1542, 0.7233]], "relaxed_in": "r²SCAN", "starting_structure": "a measured one from the Crystallography Open Database"}, "ground_state": {"method": "r²SCAN", "program": "our DFT code", "energy_above_hull_meV_per_atom": 0, "magnetic_order": "none"}, "notes_on_the_results": {"notes": ["VASP then ran HSE06 on three of the defect's structures and on the perfect cell, with the atoms held. Those are the states that were stable in r²SCAN or might become so, and the hybrid hasn't tested any other charge. The valence-band top is the perfect cell's highest level, moved by r²SCAN's step from its k-point to the true top, and the gap of 4.5 eV is HSE06's by our DFT code. These values leave out spin–orbit coupling, which narrows the ground state's gap by 0.02 eV.", "As the Fermi level rises through the gap, the defect's charge goes from +1 to 0, then −1. (+1/0) lies 3.94 eV above the valence-band top and 0.55 eV below the conduction-band bottom. (0/−1) lies 4.06 eV above the valence-band top and 0.43 eV below the conduction-band bottom.", "Counting from the valence-band top, the study from r²SCAN's energies, in the same gap, has (+1/0) at 3.66 eV; (0/−1) unsettled at 4.10 eV. That study's energy at a charge of 0 isn't plain r²SCAN's, whose self-interaction tends to spread a carrier. The trapped electron's energy is taken from its orbital, as calculated in the same structure without that carrier.", "At a charge of +1, it has 1 O at 0.98 Å. At a charge of 0, with one unpaired electron and 77% of the atoms' spin on one W, it has 1 O at 0.98 Å. At a charge of −1, it has 1 W at 1.78 Å and 1 La at 2.33 Å.", "With self-interaction taken out, the study in r²SCAN traps an electron 0.83 eV from the conduction-band bottom, at a charge of 0. Methods can differ by half an eV or more on such a carrier, even on one structure.", "The charge 0 is stable by only 0.06 eV, which is within this method's error, so it may not be stable at all. In the study in r²SCAN, the last electron at a charge of −1 is bound hardly more deeply, if at all, than one that traps itself in the perfect crystal, which gains 0.61 eV with its self-interaction avoided. So it may belong or pass to the host, and that charge may not be stable. In such a compound of W, HSE06's gap may be too wide as well as too narrow, and the levels' depths err with it.", "Another form of this crystal is 4 meV per atom lower, so this one may be unstable to a distortion that this supercell can't hold."]}, "run_times": {"this_property": ["Our DFT code, r²SCAN single point (26 atoms, 36 k-points): 26 s on 4 vCPUs (Intel Xeon Platinum 8259CL).", "Our DFT code, HSE06 single point with band energies (26 atoms, 3×3×3 k-mesh, bands at 1 k-point): 2.2 min on 16 vCPUs (AMD EPYC).", "Our DFT code, r²SCAN single point with band energies (26 atoms, 60 k-points, bands at 4 k-points): 65 s on 4 vCPUs (Intel Xeon Platinum 8259CL).", "Our DFT code, r²SCAN DFPT Γ-point phonons, permittivity and Born charges with their ground state (26 atoms, 36 k-points, further k-points of its own for the field's response): 6 s on one H100 GPU.", "pydefect, finite-size charge corrections, 20 runs: 2 to 6 s each on 4 vCPUs, summing to 69 s.", "Its runs, timed or not, include those on the perfect crystal, and the semilocal search for the defect's structures."]}}